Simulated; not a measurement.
{"material": "amorphous SiO₂/largely crystalline HfO₂ with an oxide layer of 75% B and 25% Pm", "family": "dipole layers between amorphous silica and largely crystalline hafnia", "design": {"dopant": "B", "codopant": "Pm", "share": 25}, "added_cations_1e14_per_cm2": {"B": 5.44, "Pm": 1.81}, "method": "Learned potentials made this structure. NEP89 quenched the two films, and PET-MAD relaxed them, and then, with every mass set to 25 u, melted the middle of the stack at 5000 K, held it at 3200 K for 4.5 ps, cooled it to 1400 K in 9 ps and then to 100 K, and relaxed it. r²SCAN in our DFT code at 500 eV (PAW, Γ point, dipole correction) then relaxed it for up to 12 steps, towards 0.12 eV/Å. Atoms tagged 0 stayed where the potentials put them, and those tagged 2 moved as one body. The undoped stacks' and crystalline oxides' values were calculated beforehand in our DFT code, with the same PAW files. A threshold shift is the vacuum step of a blank, which is the same stack with a layer of HfO₂, less this stack's. The learned potential is poor for open 4f shells, so it melted La in place of Pm, and only the DFT relaxation tells the two apart. There Pm is trivalent, with its 4f electrons held in the core, so their levels are left out of the gap.", "check_against_measurements": "This method missed its check: for six elements, differences between mean shifts were 0.32 V off, where 0.25 was allowed and predicting no change gives 0.44. That supports a large change's direction, and not its size. The other quantities are unchecked. No measured shift was compared for B. No measured shift was compared for Pm.", "limits": "There is no silicon channel, gate metal or fixed charge, and the layer was put at the interface by hand. The potentials have no explicit long-range electrostatics. PET-MAD's energies favour large dipoles more than r²SCAN's do, so it probably exaggerates differences between layers. The slab's free faces can set its gap. The melt's height is fixed by an assumed volume for each oxide, which the added thickness mostly repeats.", "note": "This is one small glass. Its step scatters from glass to glass by 0.6 to 1.2 V, depending on the layer, so only the mean of many is a prediction. A state's shares are as our DFT code divides it among the atoms, and another division would give other shares.", "caution": "Some of these results are doubtful; see the notes after them.", "zero_of_the_shifts": "The blank only adds HfO₂ to HfO₂, which should shift nothing, yet its vacuum step lies 0.26 ± 0.05 V from that of the stack with no layer, for an unknown cause. So the zero of these shifts is unsure by about that much, and those from the blank were mostly more negative than the measured ones.", "threshold_shift_of_all_cells_V": {"mean": -0.311, "standard_error": 0.077, "cells": 128, "mean_from_the_stack_with_no_layer": -0.047}, "r2SCAN": {"vacuum_step_hafnia_less_silica_eV": -1.142, "slab_gap_eV": 3.691, "highest_filled_state_shares": {"Si": 0.03, "O": 0.95, "Hf": 0.0, "Pm": 0.02, "B": 0.0}, "lowest_empty_state_shares": {"Si": 0.0, "O": 0.4, "Hf": 0.59, "Pm": 0.0, "B": 0.01}, "threshold_shift_V": -0.386, "largest_force_left_eV_per_angstrom": 0.057, "dopants": {"B": {"effective_coordination_number": 2.95, "oxygen_bond_angstrom": 1.38, "share_of_its_oxygens_on_Si": 0.18, "share_of_its_oxygens_on_Hf": 0.71}, "Pm": {"effective_coordination_number": 4.74, "oxygen_bond_angstrom": 2.374, "share_of_its_oxygens_on_Si": 0.38, "share_of_its_oxygens_on_Hf": 0.38}}, "Si_O_Si_bridges": 44, "oxygens_on_one_Si": 8, "O_O_bonds": 0}, "structure_from_the_learned_potentials": {"cell_angstrom": [10.5, 10.5, 29.0], "elements": "Si O O O O O O O O O Si O Si O O Si Si Si O O O O Si O O O O O Si O O Si O O O Si Si O O O O O O O O Si O Si O O Si Si Si O Si Si Si Si O O Si O O Si O O O Si O O Si O O O Hf Hf Hf O O Hf Hf O O O O Hf O O O Hf O O Hf O O O Hf O O Hf Hf Hf O Hf O O O O Hf O Hf O O O Hf Hf O O O O Hf O Hf O Hf O O O O Hf O O O O O O O Hf O O O O Hf Hf O Pm O B B O O B O B O O O O O Pm O O B B", "tags": "10111111100010110000100100100100111111000100100010111111100011001100011121121111111122221112121212122121122122222111212221212212122211211121122211111111111111111111", "positions_angstrom": [[6.44, 3.972, 11.582], [1.604, 3.578, 8.783], [9.128, 1.752, 9.498], [9.392, 4.142, 10.73], [7.492, 5.115, 12.188], [8.123, 9.86, 10.188], [7.164, 0.45, 12.493], [5.759, 4.737, 10.364], [5.611, 9.453, 10.731], [5.848, 6.997, 9.146], [1.526, 3.075, 7.25], [8.261, 9.441, 5.519], [8.866, 2.6, 10.828], [1.726, 1.472, 7.185], [9.933, 6.456, 11.886], [0.9, 6.736, 11.224], [8.939, 3.014, 6.165], [4.393, 4.19, 7.192], [9.164, 0.213, 7.642], [5.529, 4.785, 6.134], [4.287, 1.157, 10.709], [5.599, 0.946, 6.348], [9.341, 0.075, 6.025], [0.638, 10.445, 10.448], [7.541, 5.536, 7.704], [2.897, 3.779, 6.587], [5.319, 3.171, 12.429], [0.413, 10.182, 5.763], [8.28, 0.438, 8.963], [1.947, 7.345, 12.301], [4.138, 5.215, 8.425], [7.196, 8.347, 6.151], [1.398, 5.281, 10.71], [7.414, 8.527, 12.582], [1.154, 2.524, 11.06], [0.56, 1.128, 11.539], [1.483, 9.276, 9.642], [5.767, 5.758, 16.299], [1.435, 9.415, 8.003], [3.192, 10.084, 6.114], [8.231, 4.339, 5.462], [9.555, 1.616, 11.992], [5.116, 2.912, 7.888], [6.744, 0.899, 8.678], [8.294, 6.526, 9.947], [7.1, 5.345, 6.144], [7.702, 2.66, 7.189], [7.386, 6.855, 8.647], [2.982, 9.42, 10.243], [7.171, 6.848, 5.464], [1.854, 3.791, 10.338], [4.853, 5.877, 9.699], [4.058, 2.396, 11.742], [7.298, 2.737, 11.03], [4.397, 10.184, 9.979], [8.748, 5.589, 11.197], [7.041, 9.697, 11.485], [1.708, 10.411, 6.746], [7.702, 8.119, 7.681], [9.097, 1.572, 5.374], [3.088, 5.059, 14.398], [3.521, 5.367, 12.888], [4.488, 10.1, 8.344], [6.295, 1.896, 7.486], [0.835, 7.831, 10.011], [1.192, 0.643, 12.976], [5.653, 8.899, 6.169], [4.717, 10.113, 6.734], [10.487, 3.394, 6.676], [3.368, 3.548, 10.828], [3.522, 6.881, 12.272], [3.875, 6.639, 10.703], [4.713, 5.916, 23.626], [0.938, 5.942, 20.004], [8.588, 3.094, 17.672], [6.152, 9.42, 22.1], [0.479, 4.512, 16.047], [3.241, 7.579, 17.906], [9.347, 3.352, 15.906], [7.505, 0.842, 19.506], [3.7, 7.295, 19.742], [3.749, 9.288, 19.884], [3.791, 2.148, 18.92], [10.008, 4.318, 18.389], [2.271, 5.918, 23.575], [0.901, 2.419, 22.094], [9.964, 9.418, 23.626], [5.037, 0.669, 21.808], [5.56, 6.089, 19.653], [3.323, 2.001, 16.933], [0.023, 6.502, 15.31], [10.286, 7.669, 21.812], [1.899, 7.515, 16.458], [5.038, 7.667, 21.813], [0.028, 0.217, 16.062], [10.287, 4.169, 21.81], [10.125, 6.521, 18.608], [2.271, 2.419, 23.568], [4.72, 3.76, 17.228], [8.817, 4.167, 23.203], [6.154, 2.418, 22.104], [10.46, 10.24, 18.144], [9.964, 5.918, 23.626], [6.976, 6.274, 18.074], [8.371, 6.636, 19.383], [5.037, 4.167, 21.812], [2.313, 0.666, 21.612], [3.386, 5.003, 19.354], [0.902, 5.919, 22.1], [2.271, 9.422, 23.573], [3.565, 4.166, 23.2], [7.522, 2.421, 23.582], [7.565, 4.164, 21.619], [8.75, 6.299, 16.822], [5.1, 3.904, 19.22], [1.587, 4.101, 19.184], [7.565, 0.674, 21.619], [1.293, 2.334, 20.002], [7.564, 7.668, 21.618], [4.712, 9.417, 23.624], [3.565, 0.666, 23.198], [6.245, 2.338, 19.998], [6.151, 5.917, 22.102], [4.954, 0.976, 16.407], [3.566, 7.667, 23.202], [7.522, 9.422, 23.573], [6.599, 8.228, 17.76], [2.315, 4.17, 21.614], [8.534, 7.906, 15.032], [8.816, 7.668, 23.202], [9.965, 2.417, 23.623], [10.286, 0.668, 21.808], [0.936, 9.858, 19.843], [1.794, 3.341, 17.202], [4.712, 2.416, 23.626], [2.036, 0.537, 17.721], [0.254, 8.266, 17.71], [2.715, 0.454, 19.65], [7.522, 5.919, 23.575], [9.296, 1.519, 18.795], [1.248, 5.798, 17.432], [2.314, 7.668, 21.618], [0.902, 9.418, 22.098], [8.817, 0.668, 23.203], [4.326, 4.219, 15.06], [8.64, 10.267, 14.025], [1.712, 4.217, 14.527], [2.218, 1.24, 13.687], [9.259, 6.955, 15.668], [7.036, 4.217, 18.293], [8.46, 9.606, 18.543], [7.198, 9.009, 18.676], [1.85, 9.277, 15.49], [6.296, 0.73, 16.432], [4.538, 7.799, 13.09], [6.888, 10.363, 15.542], [2.139, 1.114, 15.081], [3.225, 1.898, 13.072], [7.081, 1.386, 17.441], [6.142, 7.916, 14.584], [2.988, 6.454, 15.206], [6.5, 9.582, 19.747], [4.984, 4.648, 16.195], [1.308, 10.49, 15.607]]}, "structure_after_r2SCAN": {"cell_angstrom": [10.5, 10.5, 29.0], "elements": "Si O O O O O O O O O Si O Si O O Si Si Si O O O O Si O O O O O Si O O Si O O O Si Si O O O O O O O O Si O Si O O Si Si Si O Si Si Si Si O O Si O O Si O O O Si O O Si O O O Hf Hf Hf O O Hf Hf O O O O Hf O O O Hf O O Hf O O O Hf O O Hf Hf Hf O Hf O O O O Hf O Hf O O O Hf Hf O O O O Hf O Hf O Hf O O O O Hf O O O O O O O Hf O O O O Hf Hf O Pm O B B O O B O B O O O O O Pm O O B B", "tags": "10111111100010110000100100100100111111000100100010111111100011001100011121121111111122221112121212122121122122222111212221212212122211211121122211111111111111111111", "positions_angstrom": [[6.421, 3.991, 11.576], [1.604, 3.578, 8.783], [9.115, 1.756, 9.493], [9.398, 4.139, 10.739], [7.498, 5.105, 12.19], [8.113, 9.807, 10.13], [7.193, 0.466, 12.367], [5.694, 4.797, 10.422], [5.585, 9.408, 10.712], [5.848, 6.997, 9.146], [1.526, 3.075, 7.25], [8.261, 9.441, 5.519], [8.839, 2.609, 10.817], [1.726, 1.472, 7.185], [9.935, 6.45, 11.877], [0.907, 6.717, 11.221], [8.939, 3.014, 6.165], [4.393, 4.19, 7.192], [9.164, 0.213, 7.642], [5.529, 4.785, 6.134], [4.367, 1.165, 10.622], [5.599, 0.946, 6.348], [9.341, 0.075, 6.025], [0.543, 10.438, 10.336], [7.541, 5.536, 7.704], [2.897, 3.779, 6.587], [5.331, 3.134, 12.408], [0.413, 10.182, 5.763], [8.28, 0.438, 8.963], [1.942, 7.313, 12.316], [4.138, 5.215, 8.425], [7.196, 8.347, 6.151], [1.404, 5.262, 10.711], [7.399, 8.529, 12.535], [1.137, 2.504, 11.024], [0.508, 1.11, 11.437], [1.462, 9.272, 9.629], [5.67, 5.574, 15.872], [1.435, 9.415, 8.003], [3.192, 10.084, 6.114], [8.231, 4.339, 5.462], [9.538, 1.618, 11.969], [5.116, 2.912, 7.888], [6.744, 0.899, 8.678], [8.295, 6.517, 9.942], [7.1, 5.345, 6.144], [7.702, 2.66, 7.189], [7.386, 6.855, 8.647], [2.943, 9.481, 10.257], [7.171, 6.848, 5.464], [1.856, 3.774, 10.334], [4.819, 5.916, 9.692], [4.098, 2.359, 11.674], [7.268, 2.789, 10.942], [4.389, 10.172, 9.965], [8.748, 5.583, 11.193], [7.024, 9.686, 11.421], [1.708, 10.411, 6.746], [7.702, 8.119, 7.681], [9.097, 1.572, 5.374], [2.984, 4.881, 14.116], [3.59, 5.33, 12.708], [4.488, 10.1, 8.344], [6.295, 1.896, 7.486], [0.851, 7.818, 10.015], [1.202, 0.524, 12.793], [5.653, 8.899, 6.169], [4.717, 10.113, 6.734], [10.487, 3.394, 6.676], [3.369, 3.505, 10.793], [3.529, 6.895, 12.228], [3.826, 6.741, 10.632], [4.613, 5.719, 23.238], [0.841, 5.764, 19.641], [8.511, 2.914, 17.339], [6.051, 9.222, 21.712], [0.377, 4.362, 15.674], [3.107, 7.434, 17.578], [9.276, 3.161, 15.581], [7.398, 0.633, 19.12], [3.602, 7.132, 19.39], [3.662, 9.125, 19.535], [3.684, 2.009, 18.584], [9.907, 4.142, 18.066], [2.171, 5.721, 23.187], [0.801, 2.221, 21.706], [9.863, 9.22, 23.238], [4.937, 0.472, 21.42], [5.483, 5.916, 19.27], [3.26, 1.916, 16.575], [-0.026, 6.382, 14.974], [10.186, 7.471, 21.424], [1.77, 7.367, 16.127], [4.938, 7.47, 21.425], [-0.071, 0.081, 15.701], [10.187, 3.972, 21.422], [10.022, 6.344, 18.265], [2.171, 2.221, 23.18], [4.67, 3.624, 16.942], [8.717, 3.969, 22.815], [6.054, 2.22, 21.717], [10.372, 10.076, 17.788], [9.863, 5.72, 23.238], [6.889, 6.076, 17.69], [8.242, 6.542, 18.981], [4.937, 3.969, 21.424], [2.212, 0.468, 21.225], [3.294, 4.849, 19.011], [0.802, 5.722, 21.712], [2.171, 9.224, 23.185], [3.465, 3.968, 22.813], [7.422, 2.223, 23.194], [7.465, 3.966, 21.231], [8.671, 6.091, 16.438], [5.027, 3.75, 18.915], [1.501, 3.933, 18.821], [7.464, 0.476, 21.231], [1.178, 2.15, 19.614], [7.464, 7.47, 21.23], [4.612, 9.22, 23.236], [3.465, 0.469, 22.81], [6.155, 2.135, 19.614], [6.051, 5.719, 21.714], [4.867, 0.844, 16.067], [3.466, 7.469, 22.814], [7.422, 9.224, 23.185], [6.505, 8.039, 17.255], [2.215, 3.972, 21.226], [8.554, 7.876, 14.817], [8.716, 7.47, 22.814], [9.865, 2.219, 23.235], [10.186, 0.47, 21.42], [0.842, 9.672, 19.475], [1.712, 3.22, 16.827], [4.612, 2.218, 23.239], [1.93, 0.396, 17.364], [0.135, 8.091, 17.37], [2.628, 0.294, 19.267], [7.422, 5.722, 23.187], [9.197, 1.316, 18.444], [1.11, 5.633, 17.094], [2.214, 7.47, 21.23], [0.802, 9.221, 21.71], [8.717, 0.47, 22.815], [4.112, 3.932, 14.832], [8.6, 10.137, 13.886], [1.577, 4.078, 14.113], [2.215, 1.121, 13.497], [9.226, 6.84, 15.359], [6.966, 4.056, 17.951], [8.355, 9.434, 18.068], [7.11, 8.824, 18.186], [1.767, 9.142, 15.187], [6.198, 0.58, 16.091], [4.522, 7.784, 13.087], [6.77, 10.152, 15.246], [2.098, 0.983, 14.876], [3.241, 1.792, 12.95], [7.006, 1.245, 17.053], [6.176, 7.878, 14.522], [2.861, 6.214, 14.998], [6.415, 9.363, 19.284], [4.88, 4.466, 15.863], [1.247, 10.362, 15.335]]}, "notes_on_the_results": {"known_limit": "Where our DFT code holds a lanthanide's 4f shell in the core, it uses pslibrary's PAW files with an added f projector. That projector was set by agreement with VASP, so a repeat in VASP isn't wholly independent. "}, "run_times": ["melt and quench of 2 cells with the learned potential PET-MAD, 64 runs (164 atoms): 3,337 to 7,454 s each on 4 vCPUs (AMD EPYC).", "r²SCAN relaxation in our DFT code, 128 runs (164 atoms): 127 to 736 s each on 16 vCPUs (AMD EPYC, Intel Xeon).", "HSE06 single point in our DFT code, 4 runs (164 atoms): 388 to 731 s each on 16 vCPUs (AMD EPYC, Intel Xeon)."]}